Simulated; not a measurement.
{"formula": "Sr2Ni3CuSn4", "space_group": "P-4m2", "property": "Mössbauer parameters", "of": {"nucleus": "119Sn"}, "method": {"name": "r²SCAN", "program": "dft", "known_error": "In our tests its isomer shifts missed 27 measured ones by 0.12 mm/s on average, and its splittings were typically a quarter off, and too large for tin(II)."}, "notes": ["The parameters are for atoms at rest. Velocities are for the γ ray of 23.87 keV. The splitting has the sign of eQVzz, for the excited level's tabulated quadrupole moment Q of −132 mb (Stone, IAEA, INDC(NDS)-0833, 2021). A site's number counts its element's sites in the structure's order.", "The isomer shift is against CaSnO₃ or SnO₂, from the density at the nucleus by a straight line that is fitted to the measured shifts of 27 sites. How well it ranks similar crystals hasn't been tested.", "Spin–orbit coupling is left out, which can move the gradients at and beside Sn. In our tests it moved some heavy elements' by next to nothing, and Bi's in Bi₂Se₃ by over half."], "values": {"sites": {"Sn1": {"isomer_shift_mm_per_s": 1.79, "quadrupole_splitting_mm_per_s": 0.96, "Vzz_1e21_V_per_m2": -11.6, "asymmetry": 0, "Vzz_axis": "along c"}, "Sn2": {"isomer_shift_mm_per_s": 1.79, "quadrupole_splitting_mm_per_s": 1.02, "Vzz_1e21_V_per_m2": -12.3, "asymmetry": 0, "Vzz_axis": "along c"}, "Sn3": {"isomer_shift_mm_per_s": 1.83, "quadrupole_splitting_mm_per_s": 0.19, "Vzz_1e21_V_per_m2": -2.29, "asymmetry": 0.29, "Vzz_axis": "at right angles to c"}}, "mean_isomer_shift_mm_per_s": 1.81}, "structure": {"cell": {"a": 4.503, "c": 10.352}, "sites": [["Sr", "2g", 0, 0.5, 0.2436], ["Ni", "1a", 0, 0, 0], ["Ni", "2g", 0, 0.5, 0.6253], ["Cu", "1b", 0.5, 0.5, 0], ["Sn", "1c", 0.5, 0.5, 0.5], ["Sn", "1d", 0, 0, 0.5], ["Sn", "2g", 0, 0.5, 0.875]], "relaxed_in": "r²SCAN", "starting_structure": "a calculated one from the Alexandria database"}, "ground_state": {"method": "r²SCAN", "program": "dft", "energy_above_hull_meV_per_atom": 34, "magnetic_order": "none"}, "notes_on_the_results": {"notes": ["By Löwdin's projections, Sn1's valence shell holds 1.38 s and 2.86 p electrons, of which the p orbital along the axis of Vzz holds 1.09 electrons, and the two across it 0.89 each on average; Sn2's valence shell holds 1.38 s and 2.86 p electrons, of which the p orbital along the axis of Vzz holds 1.09 electrons, and the two across it 0.89 each on average; Sn3's valence shell holds 1.41 s and 3.12 p electrons, of which the p orbital along the axis of Vzz holds 1.04 electrons, and the two across it 1.04 each on average. These counts move charge from anions to cations, so they compare only between sites with like neighbours, and to about 0.03 electron. In our tests such counts followed large changes of a gradient, but not always those of about 10%. In a few test crystals an s electron was worth about +3.6 mm/s of shift, and a p electron −0.4."]}, "run_times": {"this_property": ["r²SCAN single point with electric field gradients (10 atoms, 1,960 k-points): 45 s on 16 vCPUs (AMD EPYC).", "r²SCAN single point with electric field gradients (10 atoms, 864 k-points): 61 s on 4 vCPUs (AMD EPYC).", "r²SCAN single point (10 atoms, 432 k-points): 59 s on 4 vCPUs (AMD EPYC).", "Together these used 20 vCPU-minutes."]}}